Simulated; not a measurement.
{"formula": "Nb3Te2", "space_group": "P2_1/m", "property": "relaxed structure and formation energy", "method": {"name": "r²SCAN", "program": "dft", "known_error": "On compounds other than oxides and halides in our tests, it missed measured formation enthalpies by 0.06 eV per atom and volumes by 1.6% on average. Its competing phases and elements may have used any of our builds. Put on one zero, their energies agreed within 0.13 meV per atom in nine of ten, but about one magnetic run in fifty ended in another state."}, "notes": ["A learned potential took the relaxation's first steps, and DFT finished it. No distortion of lower symmetry was looked for, except any that an order of spins or orbitals brings, so the crystal may be unstable against one.", "The values with spin–orbit coupling rest on a further run, with no atom moved. All the others leave it out.", "The hull is built from a list of measured and predicted phases of these elements, in the same method. Most of those were relaxed by a learned potential and then loosely by DFT, which in a few left the potential's cell as it was.", "In our tests the cohesive energies of 22 transition metals missed by 0.4 eV per atom on average, and a compound carries its elements' errors in proportion.", "The states at the Fermi level are averaged over about 0.1 eV.", "A label such as Nb1 counts that element's sites, in the structure's order.", "The formation energy is relative to bcc Nb and trigonal Te."], "values": {"formation_energy_eV_per_atom": -0.336, "energy_above_hull_meV_per_atom": 80, "cohesive_energy_eV_per_atom": 5.1, "band_gap_eV": 0.0, "states_at_fermi_level_per_eV_per_atom": 0.54, "unenhanced_sommerfeld_coefficient_mJ_per_K2_per_mol_of_atoms": 1.28, "density_g_per_cm3": 7.85, "volume_Å3_per_atom": 22.59, "magnetic_order": "none", "formation_energy_with_spin_orbit_eV_per_atom": -0.328, "band_gap_with_spin_orbit_eV": 0.0, "states_at_fermi_level_with_spin_orbit_per_eV_per_atom": 0.55, "dimensions_of_bonding": 3, "is_polar": false, "nearest_neighbours_Å": {"Nb–Te": 2.81, "Nb–Nb": 2.84}, "neighbours": {"Nb1": "5 Nb (2 at 2.84, 2 at 2.85 and 1 at 3.28 Å) and 4 Te (2 at 2.85, 1 at 2.87 and 1 at 2.89 Å)", "Nb2": "7 Nb (4 at 2.84, 2 at 2.85 and 1 at 3.29 Å) and 4 Te (2 at 2.89, 1 at 3.01 and 1 at 3.02 Å)", "Nb3": "5 Te (1 at 2.81, 2 at 2.90 and 2 at 2.95 Å) and 6 Nb (2 at 2.84 and 4 at 3.28 to 3.43 Å)", "Te1": "6 Nb at 2.85 to 3.02 Å", "Te2": "7 Nb at 2.81 to 3.01 Å"}, "lowest_mixture_of_other_formulas": [{"formula": "Nb5Te4", "space_group": "I4/m", "share_of_atoms": 0.9, "formation_energy_eV_per_atom": -0.461, "structure_is_from": "the Materials Project"}, {"formula": "Nb", "share_of_atoms": 0.1}], "energy_above_that_mixture_meV_per_atom": 80}, "structure": {"cell": {"a": 7.178, "b": 3.621, "c": 8.726, "beta": 95.02}, "sites": [["Nb", "2e", 0.0149, 0.25, 0.3756], ["Nb", "2e", 0.0194, 0.25, 0.8761], ["Nb", "2e", 0.6742, 0.25, 0.0997], ["Te", "2e", 0.293, 0.25, 0.6328], ["Te", "2e", 0.2945, 0.25, 0.1565]], "relaxed_in": "r²SCAN", "before_relaxation": {"source": "a calculated one from the Open Quantum Materials Database", "space_group": "P2_1/m", "cell": {"a": 7.22, "b": 3.608, "c": 8.734, "beta": 95.27}, "sites": [["Nb", "2e", 0.0163, 0.25, 0.3759], ["Nb", "2e", 0.019, 0.25, 0.8764], ["Nb", "2e", 0.6719, 0.25, 0.0984], ["Te", "2e", 0.2949, 0.25, 0.6338], ["Te", "2e", 0.2962, 0.25, 0.1586]]}}, "notes_on_the_results": {"notes": ["Through its 4 Te, Nb1 shares edges with 5 Nb, and corners with 11 Nb (Nb–Te–Nb 79 to 149°). Through its 4 Te, Nb2 shares edges with 7 Nb, and corners with 9 Nb (Nb–Te–Nb 78 to 138°). Through its 5 Te, Nb3 shares edges with 8 Nb, and corners with 12 Nb (Nb–Te–Nb 115 to 149°).", "Another structure of this formula, one from OQMD in space group I4/mmm, lies 77 meV per atom below the crystal. That structure has a formation energy of −0.413 eV per atom and 23.3 Å³ per atom, and is listed with 5 atoms in its primitive cell. On its own mesh of k-points, that structure's gap is zero in r²SCAN.", "No lower state came from starting with parallel or opposed spins."]}, "run_times": {"relaxation_and_ground_state": ["The learned potential PET-MAD, first guess at the structure, which DFT may not use (10 atoms): 12 s on 4 vCPUs (AMD EPYC).", "r²SCAN single point, 4 runs (10 atoms): from 11 s (140 k-points, light settings) to 18 s (48 k-points, spin-polarised) on 4 vCPUs (AMD EPYC), summing to 54 s.", "r²SCAN single point, 9 runs: from 6 s (10 atoms, 140 k-points, spin-polarised, light settings) to 25 s (20 atoms, 72 k-points, spin-polarised, light settings) on 16 vCPUs (AMD EPYC), summing to 1.9 min.", "r²SCAN relaxation, 2 runs (10 atoms): 15 s (168 k-points, 7 steps) and 21 s (378 k-points, 5 steps) on 16 vCPUs (AMD EPYC).", "r²SCAN single point with band energies (10 atoms, 210 k-points, bands at 265 k-points): 13 s on 16 vCPUs (AMD EPYC).", "r²SCAN single point with density of states (10 atoms, 96 k-points, 768-point k-mesh for the density of states): 11 s on 16 vCPUs (AMD EPYC).", "r²SCAN+SOC single point with density of states (10 atoms, 96 k-points, 768-point k-mesh for the density of states): 45 s on 16 vCPUs (AMD EPYC).", "Together these used 62 vCPU-minutes."]}}